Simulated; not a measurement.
{"formula": "Sr2MgPtO6", "space_group": "Fm-3m", "property": "optical response and colour of a metal", "method": {"name": "r²SCAN", "program": "dft", "known_error": "In our tests on 21 metals, its reflectance near 633 nm missed the measured one by 4 percentage points in the median, but by 19 to 28 in copper, TiN and AuAl₂, and in an earlier test by 38 in VN."}, "notes": ["The spectrum is that of independent particles, without local fields or spin–orbit coupling. The free electrons' damping isn't calculated, but taken as 0.1 eV. The transitions between bands are smeared by 0.1 eV, and their lifetimes, which would smooth peaks and dips, are left out.", "A reflectance is a flat surface's at normal incidence, and the colour is that of its mirror reflection in daylight. They and ε are means over polarisations. The film is free-standing and has that mean ε, and the sunlight is AM1.5G. The sphere is far smaller than the wavelength, and a value for a range is a mean over photon energy. The dip is the lowest clear local minimum from 390 to 750 nm, and its place is only rough.", "These are the figures of the magnetic order that is given, and can change much with that order. The plasma energy and colour can be far off if the moments are false. Its magnetic order, with its orbitals, has less symmetry than the structure, and so adds to any difference between polarisations. Domains, or warmth, would average that part out.", "The lowest plasmon is taken as the first energy at which ε₁ rises through zero with an ε₂ under 2, or under 5 if that zero is sharp. The strongest peak of energy loss can lie far higher.", "The remaining notes are on the crystal's structure and ground state.", "Without a U, r²SCAN can turn an insulating oxide or halide with moments into a metal.", "The magnetic orders were compared without spin–orbit coupling, which is strong on Pt, and can change which is lowest.", "r²SCAN can give a metal moments that are too large, or that the real one lacks, and can choose the wrong order."], "caution": "The crystal's structure or ground state is in some doubt; see the notes after the results.", "values": {"unscreened_plasma_energy_of_free_electrons_eV": 1.99, "polarisation_of_plasmon_and_onset": "in the direction in which the crystal conducts best", "lowest_plasmon_eV": 1.29, "interband_onset_eV": null, "width_of_clear_window_above_plasmon_eV": 0.0, "reflectance_percent": {"450 nm": 6, "550 nm": 5, "633 nm": 14, "650 nm": 15}, "permittivity_at_633_nm": {"ε1": 1.2, "ε2": 2.4}, "dip_in_reflectance": {"wavelength_nm": 540, "reflectance_percent": 4}, "interband_ε2": {"0.5 eV": 29, "0.75 eV": 11, "1 eV": 0.97, "1.25 eV": 1.2, "1.5 eV": 2.3, "2 eV": 2.3, "3 eV": 0.18, "5 eV": 3.3}, "colour_CIELAB": {"L*": 33, "a*": 20, "b*": 5, "C*": 21}, "sunlight_absorbed_by_an_opaque_piece_percent": 73, "daylight_through_a_10_nm_film_percent": 87, "width_of_hyperbolic_range_eV": null, "absorption_of_a_small_sphere_in_water_um2_per_um3": {"400 to 700 nm": 8.7, "700 to 1350 nm": 22}, "mean_interband_ε2_from_800_to_2500_nm": 8.4}, "structure": {"cell": {"a": 7.891}, "sites": [["Sr", "8c", 0.25, 0.25, 0.25], ["Mg", "4a", 0, 0, 0], ["Pt", "4b", 0.5, 0.5, 0.5], ["O", "24e", 0.255, 0, 0]], "relaxed_in": "r²SCAN", "starting_structure": "a calculated one from the Open Quantum Materials Database"}, "ground_state": {"method": "r²SCAN", "program": "dft", "energy_above_hull_meV_per_atom": 1, "magnetic_order": "antiferromagnetic"}, "notes_on_the_results": {"notes": ["The free electrons' plasma energy is 1.99 eV (2.4 at 36° from a, 2.4 at 40° from c and 0.5 at 55° from a). The plasmon is given for light polarised in the direction in which the crystal conducts best. With the transitions between bands, the lowest plasmon lies at 1.29 eV, where that polarisation's ε₁ rises through zero and ε₂, with the free electrons' part, is 1.4.", "Up to 8 eV, the mean ε₂ of the transitions between bands has local peaks of 38 at 0.6 eV, 3.5 at 1.7 eV, 4.0 at 5.4 eV and 4.9 at 6.9 eV. For light polarised in the direction in which the crystal conducts best, the ε₂ of the transitions between bands is already over 1 at 0.3 eV, the lowest energy that is looked at, so no onset is given. But it falls under 1 higher up. Counting only energies below 5 eV, it stays there longest from 2.31 eV, and that stretch ends at 3.98 eV. It is over 1 at the plasmon, so no clear window, in which it would stay under 1, opens there.", "At 633 nm, depending on the polarisation, the reflectance runs from 11 to 20%, a contrast of 9 points.", "Between 0.5 and 5 eV, a small sphere of it in water absorbs with its most prominent peak at 1.07 eV, where its cross-section for each volume is 96 μm² per μm³ and ε is −3.7 + 1.0i for the polarisation that absorbs most. The sphere's plasmon needs ε₁ near −3.5 and a small ε₂.", "From 0.3 eV, the lowest energy that is looked at, to 0.44 eV the crystal is hyperbolic: ε₁ is negative for one polarisation and positive for another, and in both larger in size than ε₂. The loss matters least at 0.32 eV, where ε is −52 + 24i at 35° from a and 37 + 3.9i at 55° from a. Its upper end is set by the negative ε₁, and just beyond it ε is −17 + 17i at 35° from a.", "The order of its spins splits polarisations that the structure makes alike, so its contrast between polarisations and any hyperbolic range may owe something to that order, and aren't given as values.", "The remaining notes are on the crystal's structure and ground state.", "Spin–orbit coupling takes the ground state's density of states at the Fermi level from 0.32 to 0.41 per eV per atom.", "By the formula's charges, its Pt has four 5d electrons, and in an octahedron spin–orbit coupling usually leaves such an ion with no moment (J = 0). So the real crystal may well have no moments on Pt, and no order of them. In our tests K₂OsBr₆ and Ba₂YIrO₆ kept their moments even with the coupling, though both are really non-magnetic (Warzanowski et al., doi:10.1103/PhysRevB.108.125120, 2023; and Hammerath et al., arXiv:1707.06027, 2017).", "Spin–orbit coupling takes the ground state's largest spin moment from 0.49 to 0.33 μB."]}, "run_times": {"this_property": ["r²SCAN single point with independent-particle optics (20 atoms, 512 k-points, 195 bands, k·p interpolation between the k-points, spin-polarised): 2.5 min on 16 vCPUs (Intel Xeon)."]}}